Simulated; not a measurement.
{"formula": "CuIn5Se8", "space_group": "P-42m", "property": "lattice thermal conductivity", "of": {"temperature_K": 600}, "method": {"name": "the phonons' Boltzmann equation with three-phonon, four-phonon and isotope scattering, and wave-like tunnelling between branches, on forces from r²SCAN+rVV10", "program": "The DFT code, phono3py 4.13 and FourPhonon 1.3, with our own scripts for the force constants", "known_error": "In our test of r²SCAN near 300 K on 44 crystals that are bonded in three dimensions, it lay typically 13% above single crystals' measured values and 50% above polycrystals', and one in ten was off by a factor of 2."}, "notes": ["The crystal is taken as perfectly ordered, and any mixing of its elements on one kind of site, as in a solid solution, would usually lower the conductivity, and greatly if their masses differ widely.", "The conductivity is a mean over directions, for the perfect lattice as it is at 0 K, whether or not that survives to this temperature.", "The force constants were fitted to the forces in 100 randomly displaced supercells, with Born charges found by perturbation theory with r²SCAN.", "The strongest bonds set the cubic forces' share, which says little of a loosely held atom.", "The carriers' medians are weighted by the heat that each mode carries, and that of the free path needn't be the product of the other two. These medians follow whichever modes still carry the heat, so more scattering can raise them.", "Branches are counted from the lowest at each wavevector.", "The phonons' mesh has 605 wavevectors, and a listed mode's share of the heat is that of all its equivalent wavevectors together. The modes nearest Γ also stand for the longer waves that the mesh misses, so their shares, and those of the lowest frequencies, depend on the mesh. The four-phonon rates are sampled at random, so the lifetime and share of a mode that is scattered mostly that way can be far off.", "Tunnelling between branches is in the conductivity, and is left out of the shares of the heat and of the medians.", "An element's sites are numbered in the order in which the structure lists them.", "Wavevectors q are in the reciprocal axes of the conventional cell.", "The remaining notes are on the crystal's structure and ground state.", "r²SCAN+rVV10 puts Cu's and Ag's filled d levels too high, so such a compound's gap is typically 0.6 to 1.1 eV too narrow, and can close."], "values": {"conductivity_W_per_m_K": 1.5, "conductivity_by_axis_W_per_m_K": {"a": 1.6, "b": 1.6, "c": 1.3}, "isotopically_pure_conductivity_W_per_m_K": 1.5, "conductivity_in_100_nm_grains_W_per_m_K": 1.1, "conductivity_by_axis_within_one_100_nm_grain_W_per_m_K": {"a": 1.2, "b": 1.2, "c": 0.91}, "frequency_below_which_heat_is_carried_in_100_nm_grains_cm-1": {"50%": 34, "90%": 67}, "percent_of_heat_by_the_lowest_three_branches_in_100_nm_grains": 62, "lattice_thermal_diffusivity_mm2_per_s": 0.99, "isochoric_heat_capacity_MJ_per_m3_K": 1.49, "heat_carriers": {"median_free_path_nm": 27, "median_speed_km_per_s": 1.6, "median_lifetime_ps": 14, "percent_of_heat_capacity_that_carries_half_the_heat": 1.0}, "frequency_below_which_heat_is_carried_cm-1": {"50%": 29, "90%": 61}, "percent_of_heat_by_frequency_cm-1": {"0 to 20": 29, "20 to 30": 23, "30 to 40": 20, "40 to 50": 9, "50 to 60": 7, "60 to 70": 6, "70 to 80": 2, "over 80": 3}, "percent_of_heat_by_branch": {"1": 28, "2": 22, "3": 21, "4": 6, "5": 4, "6": 2, "7 to 42": 17}, "modes_that_carry_the_most_heat": [{"branch": 3, "at": "q = (1/11, 0, 0)", "equivalent_wavevectors": 4, "frequency_cm-1": 16, "speed_km_per_s": 2.9, "lifetime_ps": 54, "percent_of_heat": 4.4}, {"branch": 1, "at": "q = (1/11, 0, 0)", "equivalent_wavevectors": 4, "frequency_cm-1": 11, "speed_km_per_s": 2.1, "lifetime_ps": 89, "percent_of_heat": 3.6}, {"branch": 3, "at": "q = (1/11, 0, 1/5)", "equivalent_wavevectors": 8, "frequency_cm-1": 26, "speed_km_per_s": 3.1, "lifetime_ps": 20, "percent_of_heat": 3.3}, {"branch": 1, "at": "q = (1/11, 0, 1/5)", "equivalent_wavevectors": 8, "frequency_cm-1": 11, "speed_km_per_s": 1.4, "lifetime_ps": 86, "percent_of_heat": 2.9}, {"branch": 2, "at": "q = (1/11, 0, 0)", "equivalent_wavevectors": 4, "frequency_cm-1": 12, "speed_km_per_s": 2.2, "lifetime_ps": 55, "percent_of_heat": 2.5}, {"branch": 3, "at": "q = (0, 0, 1/5)", "equivalent_wavevectors": 2, "frequency_cm-1": 17, "speed_km_per_s": 3.0, "lifetime_ps": 44, "percent_of_heat": 2.1}, {"branch": 2, "at": "q = (1/11, 0, 1/5)", "equivalent_wavevectors": 8, "frequency_cm-1": 18, "speed_km_per_s": 2.2, "lifetime_ps": 24, "percent_of_heat": 2.0}, {"branch": 3, "at": "q = (1/11, 1/11, 0)", "equivalent_wavevectors": 4, "frequency_cm-1": 26, "speed_km_per_s": 3.2, "lifetime_ps": 21, "percent_of_heat": 1.8}], "heat_capacity_weighted_anharmonic_linewidth_percent_of_frequency": 3.8, "that_linewidth_without_four_phonon_scattering_percent": 2.0, "cubic_forces_at_classical_thermal_displacements_percent_of_harmonic": 29, "four_phonon_percent_of_heat_carrying_phonons_scattering": 27, "tunnelling_percent_of_conductivity": 10}, "structure": {"cell": {"a": 5.78, "c": 11.51}, "sites": [["Cu", "1a", 0, 0, 0], ["In", "1b", 0.5, 0.5, 0.5], ["In", "4m", 0, 0.5, 0.2378], ["Se", "4n", 0.2263, 0.2263, 0.3842], ["Se", "4n", 0.2583, 0.2583, 0.8963]], "relaxed_in": "r²SCAN+rVV10", "starting_structure": "a calculated one from the Materials Project"}, "ground_state": {"method": "r²SCAN+rVV10", "program": "dft", "energy_above_hull_meV_per_atom": 1, "magnetic_order": "none"}, "notes_on_the_results": {"notes": ["The conductivity would be 41% higher without four-phonon scattering, and 1% lower in the relaxation-time approximation.", "Our own correction for the longest sound waves, which phono3py's mesh samples poorly, gives 11% of the conductivity.", "The grains' walls are taken to scatter every phonon. The conductivity in grains includes 0.15 W/(m K) of tunnelling, which was calculated again with the walls' scattering added to the modes' widths. The values by axis within one grain include tunnelling.", "Tunnelling isn't calculated again for the mean values without four-phonon scattering and with one isotope of each element, but is held at 0.15 W/(m K).", "By the fitted force constants, the lowest optical mode at Γ is 40 cm⁻¹, moving the atoms mostly perpendicular to c, with 48% of its kinetic energy on In (47% on In2), 40% on Se (25% on Se2 and 15% on Se1) and 12% on Cu; and the lowest mode of the waves that double the cell, at Z, is 26 cm⁻¹, moving the atoms mostly perpendicular to c, with 57% of its kinetic energy on In (41% on In2 and 16% on In1) and 43% on Se (33% on Se1). Under 40 cm⁻¹ the fit can be off by tens of cm⁻¹, and can hide a weak instability. A mode can be low because its atoms are heavy, so these shares needn't show which atom is held most loosely.", "A separate calculation of its harmonic spectrum, by frozen waves, found no imaginary mode at its own wavevectors."]}, "run_times": {"this_property": ["Drawing of randomly displaced supercells: 1 s on 4 vCPUs (AMD EPYC).", "r²SCAN+rVV10 single point, 104 runs: from 13 s (42 atoms, 12 k-points) to 3.0 min (56 atoms, 30 k-points) on 16 vCPUs, summing to 2.2 h.", "r²SCAN DFPT permittivity and Born charges with their ground state (14 atoms, 100 k-points, further k-points of its own for the field's response): 69 s on 16 vCPUs (AMD EPYC).", "phono3py and FourPhonon, phonon Boltzmann transport with three-phonon scattering and randomly sampled four-phonon processes, after a fit of force constants to given forces (14 atoms, 605 three-phonon q-points): 2.9 min on 16 vCPUs (AMD EPYC).", "Together these used 36 vCPU-hours."]}}